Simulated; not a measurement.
{"subject": "Segregation of As to the coincidence interface of Cu(111) with bcc Ta(110)", "series": ["Guests at the coincidence interface of Cu(111) with bcc Ta(110), in which the guest changes", "As at the interfaces of Cu (fcc), in which the other material or the faces that meet changes"], "method": "Plane-wave PAW r²SCAN, at a cutoff of 450 eV, with no spin–orbit coupling, zero-point energy or entropy. The periodic cell has 138 sites and one guest for every 0.78 nm² of the interface, 8.8 Å from its images. Its size is fixed, and its second interface, whose atoms are held, is 14.7 Å away across the Cu. The learned potential PET-MAD proposed forms at the interface from 43 starts. r²SCAN relaxed 7 of those forms, mostly the likeliest to be lowest. The perfect crystal, in a cell of 108 sites, was searched likewise. The starts had the guest both on sites and in holes, and an atom that it replaces goes to the perfect crystal. A guest beside a vacancy wasn't tried, and a large one may lie lower there. Nor was it tried on the sites of the Ta or inside that, where it may lie lower. Relaxations ran to 0.015 eV/Å, looser than the program's default, on 5 k-points with a Gaussian smearing of 0.25 eV. Each energy is a single point on 31 k-points, at a smearing of 0.15 eV, with a search for lower electronic states, extrapolated to no smearing. In those the program solves a few k-points and interpolates to the rest, which isn't its default, and the search's trials take a coarser mesh. The other cells' meshes are about as dense. The other methods are such single points on r²SCAN's lowest structures, scaled to their own volume of Cu: PBEsol (360 eV, lengths × 0.9964) and RPBE (360 eV, lengths × 1.0269). Neighbours are an element's atoms up to 1.25 times as far as its nearest. A segregation energy is a form's energy less that of the guest's lowest form in the perfect crystal, so a negative one means that the interface binds it. Whether the guest would dissolve or precipitate isn't tested.", "known_errors": "In our tests on 6 cases at interfaces, twice the area moved the lowest segregation energy by 0.04 eV on average (8% of the mean size, and at most 0.11 eV), and the change in the work of separation by 0.07 eV on average (8% of the mean size, and at most 0.18 eV). Harder searches on other potentials found a form over 0.05 eV lower, in the bulk or at the interface, in none of 20 random cases, and on the faces in 4 of 20. None of those tests had a compound wire or SiO2. ", "lab_check": "Too few measurements could be compared to pass or fail our segregation energies at interfaces. Against the only one, a loosely measured enthalpy at Al's interface with Al₂O₃, r²SCAN bound the guest too weakly, by 57% of the measured size.", "clean_interface": {"method": "r²SCAN", "surface_cells_of_wire_and_partner": [14, 10], "angle_between_their_shortest_lattice_vectors_deg": 10.2, "wire_strain_percent": 0, "partner_principal_strains_percent": [3.1, -2.7], "wire_thickness_A": 14.7, "partner_thickness_A": 9.2, "wire_atoms_in_a_full_layer": 14, "wire_atoms_added_at_the_interface": 0, "wires_outer_layers": [{"atoms": 14, "spacing_from_the_partners_first_layer_A": 2.31}], "pairs_across_the_interface": {"Cu-Ta": {"shortest_A": 2.53, "within_3.62_A": {"pairs_per_nm2": 58.1, "mean_A": 2.99}}}, "work_of_separation_J_m2": 3.49, "work_of_parting_one_layer_within_the_wire_J_m2": 3.08, "found_by": "learned potentials' searches over translations and the number of the wire's atoms, with the lowest forms relaxed in r²SCAN. The orientation and termination were chosen, and the interface was kept sharp."}, "in_the_perfect_crystal": [{"form": "in place of Cu", "r²SCAN": {"site_without_the_guest": {"neighbours": "12 Cu at a mean 2.53 Å", "Voronoi_volume_A3": 11.4}, "guest_to_neighbours_A": {"Cu": [2.57, 2.57, 2.57, 2.57, 2.57, 2.57, 2.57, 2.57, 2.57, 2.57, 2.57, 2.57]}, "guest_Voronoi_volume_A3": 12.0, "largest_move_of_the_host_A": 0.04, "guest_Bader_charge_e": -0.37}}], "at_the_interface": [{"form": "in place of Cu, 1.0 Å from the plane", "such_places_per_nm2": 1.29, "r²SCAN": {"site_without_the_guest": {"neighbours": "9 Cu at a mean 2.58 Å and 3 Ta at a mean 2.84 Å", "Voronoi_volume_A3": 12.9}, "guest_to_neighbours_A": {"Cu": [2.44, 2.46, 2.52, 2.59, 2.59, 2.74, 2.85, 2.87, 2.97], "Ta": [2.63, 2.81, 2.91]}, "guest_Voronoi_volume_A3": 13.6, "largest_move_of_the_host_A": 0.12, "guest_Bader_charge_e": -0.7, "segregation_energy_eV": -0.64}}, {"form": "in place of Cu, 1.0 Å from the plane", "such_places_per_nm2": 1.29, "r²SCAN": {"site_without_the_guest": {"neighbours": "9 Cu at a mean 2.58 Å and 3 Ta at a mean 2.84 Å", "Voronoi_volume_A3": 13.0}, "guest_to_neighbours_A": {"Cu": [2.44, 2.45, 2.53, 2.6, 2.62, 2.75, 2.84, 2.89, 2.98], "Ta": [2.63, 2.83, 2.9]}, "guest_Voronoi_volume_A3": 13.6, "largest_move_of_the_host_A": 0.14, "guest_Bader_charge_e": -0.7, "segregation_energy_eV": -0.64}}, {"form": "in place of Cu, 1.0 Å from the plane", "such_places_per_nm2": 1.29, "r²SCAN": {"site_without_the_guest": {"neighbours": "9 Cu at a mean 2.60 Å and 4 Ta at a mean 2.97 Å", "Voronoi_volume_A3": 13.2}, "guest_to_neighbours_A": {"Cu": [2.44, 2.45, 2.58, 2.61, 2.65, 2.75, 2.83, 2.96, 3.03], "Ta": [2.58, 2.84, 2.96, 3.15]}, "guest_Voronoi_volume_A3": 13.8, "largest_move_of_the_host_A": 0.12, "guest_Bader_charge_e": -0.72, "segregation_energy_eV": -0.64}}, {"form": "in place of Cu, 1.0 Å from the plane (the roomiest site)", "such_places_per_nm2": 1.29, "r²SCAN": {"site_without_the_guest": {"neighbours": "9 Cu at a mean 2.60 Å and 4 Ta at a mean 2.98 Å", "Voronoi_volume_A3": 13.2}, "guest_to_neighbours_A": {"Cu": [2.42, 2.44, 2.6, 2.63, 2.66, 2.78, 2.82, 2.94, 2.98], "Ta": [2.59, 2.87, 2.99, 3.11]}, "guest_Voronoi_volume_A3": 13.8, "largest_move_of_the_host_A": 0.16, "guest_Bader_charge_e": -0.71, "segregation_energy_eV": -0.63}}, {"form": "in place of Cu, 1.1 Å from the plane", "such_places_per_nm2": 1.29, "r²SCAN": {"site_without_the_guest": {"neighbours": "9 Cu at a mean 2.55 Å and 3 Ta at a mean 2.89 Å", "Voronoi_volume_A3": 12.6}, "guest_to_neighbours_A": {"Cu": [2.41, 2.47, 2.51, 2.56, 2.6, 2.65, 2.74, 2.8, 2.82], "Ta": [2.67, 2.74, 3.06]}, "guest_Voronoi_volume_A3": 13.2, "largest_move_of_the_host_A": 0.16, "guest_Bader_charge_e": -0.65, "segregation_energy_eV": -0.59}}, {"form": "in place of Cu, 1.1 Å from the plane", "such_places_per_nm2": 1.29, "r²SCAN": {"site_without_the_guest": {"neighbours": "9 Cu at a mean 2.57 Å and 3 Ta at a mean 2.89 Å", "Voronoi_volume_A3": 13.1}, "guest_off_that_site_A": 0.33, "guest_to_neighbours_A": {"Cu": [2.42, 2.47, 2.59, 2.59, 2.66, 2.67, 2.9, 2.98, 3.0], "Ta": [2.57, 2.86, 2.96]}, "guest_Voronoi_volume_A3": 13.9, "largest_move_of_the_host_A": 0.26, "guest_Bader_charge_e": -0.71, "segregation_energy_eV": -0.54}}, {"form": "in place of Cu, 3.4 Å from the plane (the tightest site)", "such_places_per_nm2": 1.29, "r²SCAN": {"site_without_the_guest": {"neighbours": "12 Cu at a mean 2.52 Å", "Voronoi_volume_A3": 11.2}, "guest_to_neighbours_A": {"Cu": [2.48, 2.49, 2.49, 2.51, 2.51, 2.56, 2.57, 2.58, 2.58, 2.59, 2.61, 2.69]}, "guest_Voronoi_volume_A3": 11.7, "largest_move_of_the_host_A": 0.09, "guest_Bader_charge_e": -0.38, "segregation_energy_eV": 0.0}}], "lowest_form": {"segregation_energy_eV": {"r²SCAN": -0.64, "PBEsol": -0.56, "RPBE": -0.6}, "agreement": "The methods agree on the sign. In r²SCAN, PBEsol and RPBE the interface binds the guest. They span 0.08 eV, or 12% of the largest."}, "cohesion": {"method": "The cell is parted between its two materials by 13 Å of vacuum, with a dipole correction, and relaxed. The change in the work of separation is the guest's energy on the faces less that in its lowest form at the interface (Rice and Wang's measure), so a positive one strengthens it and a negative one embrittles it. This is ideal brittle parting, with no plasticity, and it matters only as far as the guest gathers there. r²SCAN relaxed 3 of the potential's forms on the faces. The two materials stay joined at the cell's second interface.", "lab_check": "This sort missed its lab check, of the sign of a guest's effect on adhesion. With the guest in the lowest form that counted on either face, r²SCAN (in some cases r²SCAN+rVV10) had the right sign in 12 of 13 cases where it lowers a measured adhesion, and in 6 of 11 where it raises one (3 of 11 before we found values on oxides' faces unsound, and stopped counting them). With the guest kept on the wire's face those were 9 of 13 and 9 of 11. Most of the measurements are loose, and a bare face can be far more reactive than a real one.", "doubts": ["Some of these results are doubtful; see the notes after them."], "with_the_guest_on_the_face_of_the_wire": {"form": "in place of Cu, 0.2 Å beyond the outermost plane of the face of Cu", "r²SCAN": {"site_without_the_guest": {"neighbours": "9 Cu at a mean 2.52 Å"}, "guest_to_neighbours_A": {"Cu": [2.55, 2.55, 2.55, 2.55, 2.56, 2.56, 2.69, 2.69, 2.7]}, "largest_move_of_the_host_A": 0.06, "guest_Bader_charge_e": -0.44, "change_in_work_function_eV": -0.08, "segregation_energy_eV": -1.29}, "change_in_work_of_separation_eV_per_guest": {"r²SCAN": -0.64, "PBEsol": -0.6, "RPBE": -0.4}, "at_this_coverage": {"r²SCAN": {"J_m2": -0.13, "percent_of_the_clean_work": -3.8}}, "agreement": "The methods agree on the sign. In r²SCAN, PBEsol and RPBE it lowers the work of this parting, which isn't the easiest. They span 0.24 eV, or 38% of the largest."}, "with_the_guest_on_the_face_of_the_other_material": {"form": "added, 1.8 Å beyond the outermost plane of the face of Ta", "r²SCAN": {"guest_to_neighbours_A": {"Ta": [2.54, 2.54, 2.86, 2.86]}, "largest_move_of_the_host_A": 0.11, "guest_Bader_charge_e": -1.02, "change_in_work_function_eV": 0.13, "segregation_energy_eV": -2.55}, "change_in_work_of_separation_eV_per_guest": {"r²SCAN": -1.91, "PBEsol": -1.63}, "at_this_coverage": {"r²SCAN": {"J_m2": -0.39, "percent_of_the_clean_work": -11.3}}}, "notes_on_the_results": {"doubts": ["The clean Cu parts more easily within itself, so this isn't where the joint would break, and its own atoms may also gain by staying on the other face."]}}, "structure": {"about": "The lowest form at the interface, relaxed in r²SCAN, in Å, from the guest outwards. The interface is normal to z.", "cell": [[7.585, 4.379, 0.0], [-2.528, 8.758, 0.0], [0.913, 1.747, 23.986]], "atoms": "As 0.00 0.00 0.00; Cu 1.14 2.15 -0.18; Cu 2.44 -0.28 -0.21; Cu -1.63 1.92 -0.17; Cu 1.10 0.54 -2.28; Cu -1.23 -2.28 -0.12; Ta -1.55 -0.02 2.12; Cu -1.46 0.48 -2.27; Ta 0.74 -1.76 2.06; Cu 1.25 -2.54 -0.36; Cu -0.14 -1.68 -2.33; Ta 1.78 0.88 2.13; Cu -2.96 -0.27 -0.10; Ta -0.48 2.64 2.08; Cu -0.18 2.71 -2.34; Cu 2.39 -1.65 -2.41; Cu -2.71 -1.69 -2.23; Cu 3.57 1.91 -0.13; Cu -0.23 4.10 -0.29; Ta -2.55 -2.66 2.12; Cu 2.37 2.73 -2.30; Cu 3.62 0.52 -2.30; Cu 3.70 -2.29 -0.32; Ta 0.11 0.43 4.40; Cu -2.66 2.69 -2.48; Cu -4.01 2.09 -0.49; Cu -0.18 1.24 -4.37; Ta 4.01 -0.90 2.06; Cu 1.08 -0.93 -4.39; Ta -3.79 1.71 2.02; Cu -0.11 -4.60 -0.54; Cu -3.95 0.51 -2.37; Cu -1.45 -0.95 -4.35; Cu 1.14 -3.85 -2.49; Cu -1.42 -3.81 -2.40; Ta -0.27 -4.38 1.98; Cu 2.23 4.34 -0.30; Ta 2.80 3.47 2.07; Ta -0.90 -2.21 4.38; Cu 2.34 1.25 -4.36; Cu -2.53 -4.45 -0.21; Ta 2.39 -1.33 4.35; Ta -2.16 2.19 4.35; Cu -2.68 1.23 -4.45; Ta -3.16 -0.45 4.40; Cu -0.17 -3.12 -4.46; Ta 1.13 3.05 4.36; Cu 1.09 4.93 -2.40; Ta 0.50 5.25 2.02; Cu 1.10 3.44 -4.41; Ta 3.41 1.30 4.40; Cu 3.63 -0.92 -4.46; Cu -1.40 3.44 -4.49; Cu 2.39 -3.11 -4.49; Cu -3.96 -0.95 -4.39; Ta 1.38 -3.95 4.31; Cu -2.72 -3.13 -4.40; Cu -0.20 -0.22 -6.44; Ta -1.90 -4.84 4.32; Cu 1.08 1.98 -6.45; Cu 2.34 -0.21 -6.45; Ta -1.53 0.00 6.72; Ta 0.75 -1.76 6.68; Cu -1.42 1.97 -6.52; Ta 1.76 0.86 6.72; Cu 1.10 -2.40 -6.49; Cu -2.69 -5.98 -2.45; Cu -2.70 -0.22 -6.48; Cu -1.46 -2.41 -6.45; Cu -1.41 -5.30 -4.47; Ta -0.51 2.63 6.67; Ta 2.14 5.67 4.32; Cu 2.38 5.64 -4.45; Ta -2.54 -2.63 6.70; Cu -0.14 4.18 -6.54; Ta 4.04 -0.88 6.66; Cu 3.65 -2.39 -6.52; Ta -3.81 1.75 6.64; Cu -3.94 1.99 -6.52; Cu -3.99 -2.41 -6.44; Ta -0.27 -4.38 6.64; Cu -0.15 -4.59 -6.52; Ta 2.77 3.49 6.70; Cu 2.36 4.18 -6.49; Cu -2.69 -4.59 -6.49; Ta 0.50 5.25 6.64; Cu 1.06 0.51 -8.48; Cu -0.20 -1.69 -8.49; Cu -1.44 0.52 -8.56; Cu 2.36 -1.69 -8.53; Ta 0.11 0.42 9.00; Cu -0.16 2.72 -8.60; Cu -2.72 -1.68 -8.51; Cu 2.34 2.72 -8.52; Cu 3.60 0.50 -8.50; Ta -0.88 -2.20 8.97; Ta 2.41 -1.34 8.97; Cu -2.68 2.71 -8.60; Cu -3.96 0.53 -8.57; Cu 1.11 -3.87 -8.58; Cu -1.43 -3.88 -8.53; Ta -2.17 2.23 8.95; Ta 1.10 3.06 8.96; Ta -3.18 -0.40 9.02; Ta 3.43 1.29 9.03; Cu 1.12 4.91 -8.62; Ta -1.14 4.82 8.93; Ta -1.89 -4.82 8.92; Cu 1.05 -0.96 -10.49; Cu -0.15 1.26 -10.63; Cu -1.43 -0.98 -10.57; Ta 2.12 5.69 8.92; Cu 2.33 1.26 -10.48; Cu -2.68 -6.05 -8.59; Cu -0.19 -3.16 -10.58; Cu -2.70 1.23 -10.67; Cu 3.61 -0.99 -10.58; Cu -1.44 3.42 -10.69; Cu 1.11 3.47 -10.71; Cu -2.70 -3.20 -10.53; Cu -3.97 -0.93 -10.58; Cu 2.33 -3.16 -10.67; Cu -0.61 -0.75 11.33; Cu 0.78 1.56 11.32; Cu 1.88 -0.57 11.37; Cu -1.70 1.40 11.34; Cu 0.71 -2.77 11.24; Cu -1.96 -2.98 11.23; Cu -0.49 3.61 11.22; Cu -3.03 -0.75 11.52; Cu 4.34 -0.76 11.14; Cu -4.13 1.60 11.14; Cu -5.22 1.27 -10.75; Cu -1.44 -5.33 -10.68; Cu 2.16 3.80 11.22; Cu 3.19 1.56 11.54; Cu -2.95 3.80 11.16; Cu 0.65 5.81 11.16"}, "run_times": ["relaxations with the learned potential PET-MAD, which propose the guest's sites, 3 runs (108 to 138 atoms): 93 to 185 s each on 16 vCPUs (AMD EPYC, Intel Xeon).", "r²SCAN relaxation, 13 runs (108 to 138 atoms): 87 to 1,505 s each on 8 vCPUs (AMD EPYC, Intel Xeon).", "r²SCAN single point, with a search for lower electronic states, in the DFT code, 6 runs (108 to 138 atoms): 354 to 2,929 s each on 16 vCPUs (AMD EPYC, Intel Xeon).", "PBEsol stresses of the perfect crystal, for its lattice, in the DFT code (1 atoms): 4 s on 16 vCPUs (AMD EPYC).", "PBEsol single point, with a search for lower electronic states, in the DFT code, 2 runs (108 atoms): 319 to 328 s each on 8 vCPUs (AMD EPYC).", "RPBE stresses of the perfect crystal, for its lattice, in the DFT code (1 atoms): 5 s on 16 vCPUs (AMD EPYC).", "RPBE single point, with a search for lower electronic states, in the DFT code, 2 runs (108 atoms): 351 to 466 s each on 8 vCPUs (AMD EPYC).", "r²SCAN single point, with a search for lower electronic states, in the DFT code (138 atoms): 59 s on one H200.", "r²SCAN single point, with a search for lower electronic states, in the DFT code, 7 runs (138 to 139 atoms): 63 to 103 s each on one H100.", "PBEsol single point, with a search for lower electronic states, in the DFT code, 6 runs (138 to 139 atoms): 29 to 46 s each on one H100.", "RPBE single point, with a search for lower electronic states, in the DFT code, 5 runs (138 to 139 atoms): 28 to 45 s each on one H100.", "r²SCAN relaxation (138 atoms): 17 s on one H200.", "r²SCAN relaxation, 3 runs (138 to 139 atoms): 378 to 502 s each on 16 vCPUs (Intel Xeon 6975P-C).", "r²SCAN relaxation (138 atoms): 15 s on one H100.", "RPBE single point, with a search for lower electronic states, in the DFT code (138 atoms): 44 s on one H200."]}